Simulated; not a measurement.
{"formula": "SiC", "space_group": "P6_3mc", "property": "a dopant's or impurity's charge states, levels and formation energy", "of": {"defect": "interstitial Cl"}, "series": ["Guests between the atoms in SiC (P6_3mc)", "Cl between the atoms in different crystals"], "results": {"r²SCAN": {"method": {"name": "r²SCAN supercell at one k-point, searched from several starting structures in PBEsol, with more supplied afterwards, corrected for its size, and set against HSE06's band edges, with the energies of the states that are stable or nearly so from a larger supercell of 184 atoms", "program": "VASP 6.6.1 for the supercells and the alignment of the band edges, and our DFT code for the host's permittivities, gap in HSE06 and competing phases, with our own scripts for the search, the relaxations and the size correction", "known_error": "As it's run here, against 10 measured levels of interstitials (all in Si or Ge), this method was 0.08 eV off on average, or 7% of the gap (18% at worst), where guessing mid-gap is 27% off. Any that it didn't find in the gap (2) count as at its edge. That passed our mark. The tests of the method as it's run here weren't blind: the calculation, and our rules for which values count, were refined after results on those cases had been seen, though nothing was fitted to them. Formation energies were checked only for 8 interstitial 3d metals in Si, and were 0.43 eV (16%) from measured ones on average, and mostly too low.", "formation_energies": "They are VASP's, all lowered by 0.01 eV, which is our DFT code's difference from it on single points at a charge of +1, each with its own elements. That is because VASP's PAW files here are lighter."}, "values": {"host_band_gap_in_HSE06_eV": 3.14, "stable_charges": [3, 1, 0, -1], "further_charges_may_be_stable": true, "transition_levels": [{"charges": "+3/+1", "above_valence_band_eV": 0.59, "below_conduction_band_eV": 2.55}, {"charges": "+1/0", "above_valence_band_eV": 2.79, "below_conduction_band_eV": 0.34}, {"charges": "0/-1", "above_valence_band_eV": 2.99, "below_conduction_band_eV": 0.15}], "formation_energy_with_fermi_level_at_valence_band_top_eV": {"+3": 7.14, "+2": 7.92, "+1": 8.32, "0": 11.12, "-1": 14.1}, "formation_energy_with_fermi_level_in_mid_gap_eV": 9.89, "growth_for_these_energies": {"favours_the_defect": "most", "chemical_potentials_from_elements_at_0_K_eV": {"Cl": -1.65}, "in_equilibrium_with": ["elemental C", "solid SiCl₄ from the Materials Project"]}, "unpaired_electrons": {"+3": 0, "+1": 0, "0": 1, "-1": 0}, "capture_of_a_carrier": {"charge_before": -1, "captures": "hole", "zero_phonon_line_eV": 2.99, "relaxation_energy_eV": 0.43, "mean_phonon_energy_meV": 81, "huang_rhys_factor": 5.3, "classical_barrier_to_nonradiative_capture_eV": 3.83, "emission_peak_if_radiative_eV": 2.56, "emission_width_at_300_K_eV": 0.46}}, "bader_charges": {"method": "Bader's partition of r²SCAN's density in our DFT code, on VASP's structures and spins, in units of e. They are usually much smaller than formal charges.", "by_the_cell's_charge": {"+3": {"guest": -0.94, "nearest_neighbours": [{"element": "Si", "count": 4, "mean_charge": 2.88, "in_the_perfect_crystal": 2.89}]}, "+1": {"guest": -0.6, "nearest_neighbours": [{"element": "Si", "count": 1, "mean_charge": 2.94, "in_the_perfect_crystal": 2.9}, {"element": "C", "count": 1, "mean_charge": -1.93, "in_the_perfect_crystal": -2.89}]}, "0": {"guest": -0.65, "nearest_neighbours": [{"element": "Si", "count": 1, "mean_charge": 2.43, "in_the_perfect_crystal": 2.9}, {"element": "C", "count": 1, "mean_charge": -1.9, "in_the_perfect_crystal": -2.89}]}, "−1": {"guest": -0.62, "nearest_neighbours": [{"element": "Si", "count": 1, "mean_charge": 1.98, "in_the_perfect_crystal": 2.9}, {"element": "C", "count": 1, "mean_charge": -1.94, "in_the_perfect_crystal": -2.89}]}}}, "second_code": {"method": "Our DFT code repeated the stable states in r²SCAN as single points on VASP's structures and spins, with its own PAW files and its own energies of the elements. It then searched each for a lower electronic state, with the spin free and the atoms held. The structures, the band edges, any change in a larger supercell and any hydrogen-like estimate are taken from the first calculation, so those aren't checked.", "levels_above_valence_band": {"(+3/+1)": {"VASP_eV": 0.59, "dft_eV": 0.62, "difference_as_percent_of_the_gap": 1.0}, "(+1/0)": {"VASP_eV": 2.79, "dft_eV": 2.8, "difference_as_percent_of_the_gap": 0.1}, "(0/−1)": {"VASP_eV": 2.99, "dft_eV": 2.97, "difference_as_percent_of_the_gap": -0.6}}, "formation_energy_from_the_elements_in_mid_gap": {"VASP_eV": 8.25, "dft_eV": 8.24, "difference_as_percent": -0.2}, "search_by_charge": {"+3": "It found no state more than 0.05 eV lower.", "+1": "It found no state more than 0.05 eV lower.", "0": "It found no state more than 0.05 eV lower.", "−1": "It found no state more than 0.05 eV lower."}}, "g0w0": {"method": "Our DFT code ran G₀W₀ from r²SCAN, without spin–orbit coupling, on the host's own cell, with a k-mesh of 6×6×2, and on the defect's closed shells, with the supercell's 96 sites and one k-point. A closed shell's quasiparticle gives the level with the atoms held, and our own code corrects that for the cell's size, taking its charge as a point. VASP's energy of the relaxation that follows is added where an electron leaves, and subtracted where one arrives. A level that takes several electrons at once is the mean of its steps. These levels weren't converged in the cell's size or checked against measurements, and a d or f level can depend strongly on the functional from which G₀W₀ starts.", "host's_gap_eV": 3.47, "levels": {"(0/−1)": {"r²SCAN's_level_as_percent_of_HSE06's_gap": 95, "G₀W₀'s_level_above_its_valence_band_eV": 3.06, "as_percent_of_its_gap": 88, "steps": [{"from_charge": -1, "to_charge": 0, "G₀W₀'s_level_with_the_atoms_held_eV": 2.62, "r²SCAN's_relaxation_energy_eV": 0.43, "change_in_a_larger_supercell_eV": 0.02}]}}}}, "HSE06": {"method": {"name": "HSE06 supercell at one k-point, with the atoms relaxed from where r²SCAN left them after a search in PBEsol, and from the structures that were supplied afterwards, and corrected for its size, with r²SCAN's changes of energy in a larger supercell of 184 atoms", "program": "Our DFT code, after the semilocal runs in VASP 6.6.1, with our own scripts for the search, the relaxations and the size correction", "known_error": "As it's run here, against 9 measured levels of interstitials (all in Si or Ge), this method was 0.13 eV off on average, or 12% of the gap (28% at worst), where guessing mid-gap is 26% off. Any that it didn't find in the gap (2) count as at its edge. That missed our pass mark, since it lacked over a fifth of the levels. It gave no value for 1 more. The tests of the method as it's run here weren't blind: the calculation, and our rules for which values count, were refined after results on those cases had been seen, though nothing was fitted to them."}, "values": {"host_band_gap_eV": 3.14, "stable_charges": [3, 1, 0, -1], "further_charges_may_be_stable": true, "transition_levels": [{"charges": "+3/+1", "above_valence_band_eV": 0.47, "below_conduction_band_eV": 2.66}, {"charges": "+1/0", "above_valence_band_eV": 2.81, "below_conduction_band_eV": 0.33}, {"charges": "0/-1", "above_valence_band_eV": 2.91, "below_conduction_band_eV": 0.23}], "capture_of_a_carrier": {"charge_before": -1, "captures": "hole", "zero_phonon_line_eV": 2.91, "relaxation_energy_eV": 0.4, "mean_phonon_energy_meV": 85, "huang_rhys_factor": 4.7, "classical_barrier_to_nonradiative_capture_eV": 3.97, "emission_peak_if_radiative_eV": 2.51, "emission_width_at_300_K_eV": 0.45}}}, "DD-RSH-CAM": {"method": {"name": "DD-RSH-CAM supercell at one k-point, with the atoms relaxed from where r²SCAN left them after a search in PBEsol, and from the structures that were supplied afterwards, and corrected for its size, with r²SCAN's changes of energy in a larger supercell of 184 atoms", "program": "Our DFT code, after the semilocal runs in VASP 6.6.1, with our own scripts for the search, the relaxations and the size correction", "known_error": "As it's run here, against 9 measured levels of interstitials (all in Si or Ge), this method was 0.23 eV off on average, or 20% of the gap (54% at worst), and mostly too high, where guessing mid-gap is 26% off. Any that it didn't find in the gap (2) count as at its edge. That missed our pass mark, since it lacked over a fifth of the levels. It gave no value for 1 more. The tests of the method as it's run here weren't blind: the calculation, and our rules for which values count, were refined after results on those cases had been seen, though nothing was fitted to them."}, "values": {"host_band_gap_eV": 3.34, "stable_charges": [3, 1, 0, -1], "further_charges_may_be_stable": true, "transition_levels": [{"charges": "+3/+1", "above_valence_band_eV": 0.63, "below_conduction_band_eV": 2.71}, {"charges": "+1/0", "above_valence_band_eV": 2.92, "below_conduction_band_eV": 0.42}, {"charges": "0/-1", "above_valence_band_eV": 3.02, "below_conduction_band_eV": 0.32}], "capture_of_a_carrier": {"charge_before": -1, "captures": "hole", "zero_phonon_line_eV": 3.02, "relaxation_energy_eV": 0.37, "mean_phonon_energy_meV": 85, "huang_rhys_factor": 4.3, "classical_barrier_to_nonradiative_capture_eV": 4.78, "emission_peak_if_radiative_eV": 2.65, "emission_width_at_300_K_eV": 0.43}}}}, "agreement": "The functionals r²SCAN, HSE06 and DD-RSH-CAM agree that this defect can turn positive (a donor level) or negative (an acceptor level), and that it is stable at a charge of +3, +1, 0 and −1. A level counts here however deep it is, and needn't dope the crystal. Further charges may be stable in each. Of the levels that can be compared, (0/−1) differs most: r²SCAN, HSE06 and DD-RSH-CAM put it 95%, 93% and 90% of the way up their gaps, and differ by 5% of the gap. These results aren't independent: they share the structures that were supplied, the hybrids otherwise start from r²SCAN's structures and spins, or from each other's, and try no other charge, and r²SCAN takes HSE06's band edges.", "formation_energy_from_the_elements_in_mid_gap": {"about": "The guest comes from its element at 0 K, and any atom that it replaces returns to its own, so no compound limits their chemical potentials. The Fermi level is in the middle of HSE06's gap, and each method has its own lowest charge there. The elements have r²SCAN's structures and magnetic orders in each method, but for weak moments and moves worth under 0.05 eV, and any change that r²SCAN found in a larger supercell is added in each. Unless it's noted otherwise, the r²SCAN and rev-vdW-DF2 values are VASP's, shifted by our DFT code's difference from it on single points in r²SCAN. The HSE06 value comes from the same code and supercells as its levels, with no dispersion forces. The rev-vdW-DF2 value comes from single points in VASP on r²SCAN's structures and spins, at each charge within 0.5 eV of the lowest in r²SCAN. HSE06's and rev-vdW-DF2's formation energies haven't been checked against measurements.", "r²SCAN": {"program": "VASP, shifted towards our DFT code", "charge": 1, "energy_eV": 8.24}, "HSE06": {"program": "our DFT code", "charge": 1, "energy_eV": 8.21, "by_charge_with_fermi_level_at_valence_band_top_eV": {"+3": 5.69, "+1": 6.64, "0": 9.45, "−1": 12.36}}, "rev-vdW-DF2": {"program": "VASP, shifted towards our DFT code", "charge": 1, "energy_eV": 7.9}, "agreement": {"on_the_sign": "they agree", "spread_eV": 0.34, "spread_as_percent_of_the_mean_size": 4}}, "explaining_quantities": {"about": "These are for the first supercell, and the charges that came out stable, except those whose energy is only an estimate. Each functional relaxes from the last one's structure, and stops once it's predicted to gain under 8 meV more (16 in r²SCAN, after its first step), so distances may be a few hundredths of an Å off its own minimum, or still the last one's. One k-point can split bonds that should be equal, by as much as 6% for a soft centre in a narrow gap, and so a splitting of that size doesn't show a real distortion. A guest's move off its site may be false too. Orbitals are Kohn–Sham ones at the supercell's one k-point, which misses the band edges, and count from that functional's own valence-band top with no correction for the cell's charge, so they aren't transition levels. The nearest atoms needn't all be bonded.", "host_band_edges_on_r²SCAN's_structure_with_the_mean_potentials_aligned": {"r²SCAN": {"valence_band_top_eV": 0.0, "conduction_band_bottom_eV": 2.61}, "HSE06": {"valence_band_top_eV": -0.48, "conduction_band_bottom_eV": 2.66}}, "host_static_permittivity_in_r²SCAN_principal_values": [9.8, 9.8, 10.4], "r²SCAN": {"moments_and_shares": "within VASP's atomic spheres", "by_charge": {"+3": {"no_atom_moved_in_this_functional": true, "nearest_atoms_Å": {"Si": [2.2, 2.25, 2.25, 2.53], "C": [2.71]}, "largest_move_of_a_host_atom_Å": 2.49, "the_cell's_moment_μB": 0, "highest_filled_orbital": {"eV": -0.14, "percent_on_the_guest": 5}, "lowest_empty_orbital": {"eV": 1.31, "percent_on_the_guest": 0}}, "+1": {"nearest_atoms_Å": {"C": [1.68, 2.22], "Si": [2.01, 2.42]}, "largest_move_of_a_host_atom_Å": 0.96, "the_cell's_moment_μB": 0, "highest_filled_orbital": {"eV": -0.22, "percent_on_the_guest": 0}, "lowest_empty_orbital": {"eV": 2.81, "percent_on_the_guest": 0}}, "0": {"nearest_atoms_Å": {"C": [1.68, 2.23], "Si": [2.01, 2.32]}, "largest_move_of_a_host_atom_Å": 0.86, "the_cell's_moment_μB": 1, "moment_on_the_guest_μB": 0.01, "highest_filled_orbital": {"eV": 1.64, "percent_on_the_guest": 3}, "lowest_empty_orbital": {"eV": 2.65, "percent_on_the_guest": 2}}, "-1": {"nearest_atoms_Å": {"C": [1.7, 2.22], "Si": [2.05, 2.33]}, "largest_move_of_a_host_atom_Å": 0.93, "the_cell's_moment_μB": 0, "highest_filled_orbital": {"eV": 1.96, "percent_on_the_guest": 3}, "lowest_empty_orbital": {"eV": 3.08, "percent_on_the_guest": 1}}}}, "HSE06": {"moments_and_shares": "Hirshfeld's and Voronoi's, in our DFT code", "by_charge": {"+3": {"nearest_atoms_Å": {"Si": [2.2, 2.25, 2.25, 2.53], "C": [2.71]}, "largest_move_of_a_host_atom_Å": 2.49, "the_cell's_moment_μB": 0, "highest_filled_orbital": {"eV": -0.16, "percent_on_the_guest": 4}, "lowest_empty_orbital": {"eV": 2.06, "percent_on_the_guest": 1}}, "+1": {"nearest_atoms_Å": {"C": [1.67, 2.22], "Si": [2.04, 2.41]}, "largest_move_of_a_host_atom_Å": 0.96, "the_cell's_moment_μB": 0, "highest_filled_orbital": {"eV": -0.23, "percent_on_the_guest": 0}, "lowest_empty_orbital": {"eV": 3.34, "percent_on_the_guest": 0}}, "0": {"nearest_atoms_Å": {"C": [1.68, 2.22], "Si": [2.02, 2.33]}, "largest_move_of_a_host_atom_Å": 0.87, "the_cell's_moment_μB": 1, "moment_on_the_guest_μB": 0.01, "highest_filled_orbital": {"eV": 1.96, "percent_on_the_guest": 2}, "lowest_empty_orbital": {"eV": 3.19, "percent_on_the_guest": 1}}, "-1": {"nearest_atoms_Å": {"C": [1.69, 2.22], "Si": [2.06, 2.33]}, "largest_move_of_a_host_atom_Å": 0.93, "the_cell's_moment_μB": 0, "highest_filled_orbital": {"eV": 2.21, "percent_on_the_guest": 2}, "lowest_empty_orbital": {"eV": 3.61, "percent_on_the_guest": 0}}}}, "DD-RSH-CAM": {"moments_and_shares": "Hirshfeld's and Voronoi's, in our DFT code", "by_charge": {"+3": {"nearest_atoms_Å": {"Si": [2.2, 2.25, 2.25, 2.53], "C": [2.7]}, "largest_move_of_a_host_atom_Å": 2.49, "the_cell's_moment_μB": 0, "highest_filled_orbital": {"eV": -0.16, "percent_on_the_guest": 4}, "lowest_empty_orbital": {"eV": 2.36, "percent_on_the_guest": 1}}, "+1": {"nearest_atoms_Å": {"C": [1.67, 2.22], "Si": [2.04, 2.41]}, "largest_move_of_a_host_atom_Å": 0.96, "the_cell's_moment_μB": 0, "highest_filled_orbital": {"eV": -0.24, "percent_on_the_guest": 0}, "lowest_empty_orbital": {"eV": 3.55, "percent_on_the_guest": 0}}, "0": {"nearest_atoms_Å": {"C": [1.68, 2.22], "Si": [2.02, 2.33]}, "largest_move_of_a_host_atom_Å": 0.86, "the_cell's_moment_μB": 1, "moment_on_the_guest_μB": 0.01, "highest_filled_orbital": {"eV": 1.96, "percent_on_the_guest": 2}, "lowest_empty_orbital": {"eV": 3.41, "percent_on_the_guest": 1}}, "-1": {"nearest_atoms_Å": {"C": [1.69, 2.22], "Si": [2.05, 2.33]}, "largest_move_of_a_host_atom_Å": 0.92, "the_cell's_moment_μB": 0, "highest_filled_orbital": {"eV": 2.21, "percent_on_the_guest": 1}, "lowest_empty_orbital": {"eV": 3.83, "percent_on_the_guest": 0}}}}}, "structure": {"host": {"relaxed_in": "r²SCAN", "relaxed_by": "our DFT code", "cell": {"a": 3.078, "c": 10.077}, "sites": [["Si", "2a", 0, 0, 0], ["Si", "2b", "1/3", "2/3", 0.2501], ["C", "2a", 0, 0, 0.1874], ["C", "2b", "1/3", "2/3", 0.4381]], "starting_structure": "a calculated one from the Alexandria database"}, "defect_in_r²SCAN": {"supercell_vectors_Å": [[0.0, 0.0, 10.077], [9.233, 5.331, 0.0], [0.0, 10.662, 0.0]], "the_16_nearest_atoms_from_the_guest_by_charge_Å": {"+3": [["Si", 0.0, 0.08, -2.19], ["Si", 1.81, -0.96, 0.91], ["Si", -1.82, -0.96, 0.91], ["Si", 0.0, 2.36, 0.91], ["C", 0.0, 1.28, 2.39], ["C", 0.0, -1.73, -2.38], ["C", -1.56, 1.01, -2.38], ["C", 1.56, 1.01, -2.38], ["C", 1.55, -2.6, 0.18], ["C", -1.56, -2.6, 0.18], ["C", -3.09, 0.11, 0.19], ["C", 3.09, 0.12, 0.19], ["C", 1.58, 2.81, 0.15], ["C", -1.58, 2.82, 0.15], ["C", 1.6, -0.86, 2.73], ["C", -1.6, -0.86, 2.73]], "+1": [["C", 0.57, -0.33, 1.54], ["Si", 0.55, -0.32, -1.91], ["C", -1.14, 0.66, -1.79], ["Si", 0.53, 1.56, 1.77], ["Si", -1.08, -1.25, 1.77], ["C", -1.02, 2.37, 0.97], ["C", -2.56, -0.31, 0.97], ["Si", -1.04, 2.38, -0.97], ["Si", -2.58, -0.3, -0.97], ["C", 2.13, 0.62, -1.71], ["C", 0.53, -2.16, -1.7], ["Si", 2.14, -1.24, 1.68], ["C", 2.04, 2.34, 0.96], ["Si", 2.04, 2.35, -0.95], ["C", -1.01, -2.94, 0.96], ["Si", -1.02, -2.95, -0.95]], "0": [["C", 1.66, -0.17, -0.25], ["Si", -1.1, 1.43, 0.88], ["C", -2.22, 0.09, -0.05], ["Si", 1.26, -1.86, 0.56], ["Si", 1.27, 0.05, -2.1], ["C", -0.4, -2.61, -0.06], ["Si", -2.0, -1.69, 0.57], ["C", -0.38, 0.97, -2.56], ["Si", -2.0, 0.11, -1.94], ["C", -0.48, 1.04, 2.57], ["C", -0.47, 2.87, -0.06], ["Si", 2.78, 1.0, 0.58], ["C", 1.12, -1.68, 2.43], ["Si", -0.43, -0.77, 3.07], ["Si", -0.41, -2.58, -1.96], ["C", 1.14, -1.72, -2.63]], "-1": [["C", 1.67, -0.19, -0.25], ["Si", -1.14, 1.44, 0.9], ["C", -2.21, 0.05, -0.08], ["Si", 1.27, -1.88, 0.55], ["Si", 1.27, 0.03, -2.1], ["C", -0.39, -2.64, -0.07], ["Si", -1.99, -1.71, 0.56], ["C", -0.37, 0.95, -2.57], ["Si", -1.98, 0.09, -1.95], ["C", -0.44, 1.0, 2.57], ["C", -0.44, 2.85, -0.08], ["Si", 2.8, 0.98, 0.58], ["C", 1.14, -1.7, 2.42], ["Si", -0.41, -0.79, 3.06], ["Si", -0.4, -2.6, -1.96], ["C", 1.15, -1.74, -2.63]]}}}, "notes": {"on all the methods": ["Charges from +3 to −1 were calculated, in a supercell of 96 atoms whose images lie 10.1 Å apart. There, at one mean-value k-point, away from Γ, VASP relaxed 56 defect structures with PBEsol, and then, with r²SCAN, the best at each charge that the defect held. A relaxation stops, often at its first step in the second functional, once it is predicted to gain under 4 meV more in the first or 8 meV in the second (16 after its first step), and that gain is counted. One that runs out of steps may have up to 50 meV left. The size correction (after Kumagai and Oba) uses a static permittivity of 9.8 to 10.4 by axis. Of the structures in PBEsol, 36 began from random places, at charges of +1, 0 and −1, and three of these came to no usable end. Where PBEsol left other forms near the best there, the lowest few were relaxed in r²SCAN too. That stage, with its finds carried to nearby charges, lowered the first supercell's own state by 0.05 eV at 0 and 0.08 eV at −1. After all that, two more structures were supplied, since other runs of ours suggested a lower state or a further stable charge. At +3 and +2 there were two that we had reached by relaxations, at this charge or others, from a structure that our searches by DFT had found for another guest in this crystal. Each was relaxed in r²SCAN in the first supercell and, if it was sound there, in the larger one, which decides. At +3 and +2 it gave the only state that the defect holds by itself in r²SCAN. This study's search in PBEsol hadn't reached +3 and +2. Each form that we had reached so was also tried in PBEsol at any nearby charge where it seemed promising, and only the best were supplied.", "But for what was supplied, only its likeliest places and some random ones were calculated, so a lower one may have been missed.", "A guest that takes a host atom's site, and leaves that atom between the others, can count as this defect too, but the search often misses such forms. The values aren't compared with those of the two as separate defects, which may cost less.", "At a charge of +3 it has in effect taken one C's site in the first supercell, so the atom without a site is the host's.", "Only the nearest neighbours are listed, so longer bonds may be left out.", "Every value leaves out spin–orbit coupling, which in r²SCAN hardly changes the host's gap.", "The host was relaxed with its symmetry kept. On a coarser k-mesh that both codes took, VASP's gap with the supercell's PAW files differs from our DFT code's in HSE06 by +0.004 eV (+0.1%), and in DD-RSH-CAM by +0.027 eV (+0.8%).", "DD-RSH-CAM's share of exact exchange comes from the electronic permittivity in r²SCAN, and wasn't made self-consistent. Fitted to the screening in the random-phase approximation on r²SCAN's bands, its inverse range is 1.45 Å⁻¹.", "The search can still miss a lower structure. In 91 settled defects of a random sample, twelve further random starting structures at each charge that they held lowered the least energy at some Fermi level by over 0.1 eV in 11, in r²SCAN's first supercell. The median of those falls was 0.4 eV (17% of the gap), and the largest 1.9 eV. Counting unstable charges too, 27 of 424 states fell by over 0.1 eV. This record's values include no such further random structures.", "At a charge of 0 and −1, the stage with random starts replaced the search's earlier state, for a gain of under 0.5 eV. That earlier state didn't go on to any larger supercell or hybrid, where it could be the lower. ", "To scale any error here, 0.1 eV is 3.2% of this crystal's gap in HSE06. The tests and other runs of ours that the methods' notes cite mostly used earlier builds of the programs."], "on r²SCAN": ["Aligned by the mean electrostatic potential, HSE06's valence-band top lies 0.48 eV below r²SCAN's, and its conduction-band bottom 0.05 eV above r²SCAN's, whose gap is 2.61 eV with the supercell's settings. Unless it is said below, a deep level stays put while those edges move, so its depth changes by that edge's shift.", "With r²SCAN, VASP also relaxed the states that are stable or nearly so in a larger supercell, of 184 atoms whose images lie 13.0 Å apart, and corrected them likewise. That changed their energies by −0.18 eV at +3, −0.17 eV at +2, −0.13 eV at +1, −0.06 eV at 0 and −0.04 eV at −1. The results include those changes, while the structures and the relaxation that follows a capture are the first cell's. Any other charge takes the change of the nearest one that was repeated. Counting from the valence-band top, the first cell alone gave (+3/+1) at 0.56 eV; (+1/0) at 2.73 eV; (0/−1) at 2.97 eV. A still larger cell might move the formation energy by up to as much again, either way.", "The level (+3/+1) takes more than one electron at once (negative U), and there the charge +2 lies 0.19 eV higher.", "At a charge of −1, it has 1 C at 1.70 Å and 1 Si at 2.05 Å, and one Si atom has moved 0.9 Å away from it. At a charge of 0, with one unpaired electron and 34% of the atoms' spin on one Si, it has 1 C at 1.68 Å and 1 Si at 2.01 Å, and one Si atom has moved 0.9 Å away from it. At a charge of +1, it has 1 C at 1.68 Å and 1 Si at 2.01 Å, and one Si atom has moved 1.0 Å away from it. At a charge of +3, it has 4 Si at 2.20 to 2.53 Å, and one C atom has moved 2.5 Å away from it, and two C have formed a bond of 1.37 Å.", "From its element at 0 K, whatever else that would form, it costs 1.65 eV less.", "At a charge of −1 the defect can capture a hole from the valence-band top, which frees 2.99 eV. The atoms then move, by 0.7 amu^½ Å in mass-weighted distance, and give 0.43 eV to phonons, so the emission peaks at 2.56 eV. Of that relaxation, 0.09 eV is the correction for the cell's size, mostly for the ions' polarisation beyond it. The motion and its forces are only those within the cell. By the forces that set off that motion, the phonons' mean energy is 81 meV, and so the Huang–Rhys factor is 5.3. That makes the band 0.44 eV wide at half its height in the cold, and 0.46 eV at 300 K. The two states' parabolas cross 3.8 eV up, which is the classical barrier to capture without light. Any error in HSE06's gap passes into these energies. Stiff modes rule the phonons' mean energy, so the Huang–Rhys factor is a lower bound. In our tests of an earlier version of this method in GaN, emission peaks were 0.15 to 0.9 eV too low, or 4 to 26% of its gap.", "The study stops at a charge of +3, though the defect may have more electrons to lose. So a level may be missing, and the formation energy too high where the Fermi level is low.", "Cl₂ is taken as no richer than at 1000 K and 1 bar, and all else is at 0 K.", "The size correction reaches 2.2 eV in the first supercell, so the energy at a charge of +3 is less sure. The charge 0 is stable by only 0.10 eV, which is within this method's error, so it may not be stable at all. HSE06 often makes so wide a gap too narrow, by a few tenths of an eV or, in the widest, by over 2 eV, so levels may lie further from one edge or both than is given, and one just inside the true gap may be missed. The edges' error also passes into the formation energies of charged states, and of those with a shallow or localised carrier.", "The chemical potentials rest on energies at 0 K in r²SCAN, by our DFT code, of the elements, the host and any competing phases, each relaxed within its symmetry and searched for lower magnetic states in small cells. Those phases were picked from lists of known and predicted crystals by earlier calculations and learned potentials' estimates, so one may have been missed. Unmeasured cells that seem to be only the host with a little of the guest weren't counted.", "The potentials depend on a compound that is made of molecules, and is counted as a solid at 0 K. If it's a gas in a real growth, the defect's cost could differ by an eV or more."], "on HSE06": ["Our DFT code then relaxed the perfect cell and five of the defect's structures in HSE06, on the same lattice. The perfect cell's atoms hardly moved. The valence-band top and the gap of 3.14 eV are HSE06's by our DFT code for the crystal's own cell, whose atoms were relaxed likewise, but on a k-mesh and with its symmetry kept. That hardly changed the gap.", "At each structure's end our DFT code searched for a lower electronic state, with the net spin free. The atoms were held in that search, so it can miss a state that is lower only once they have moved. For the states that count it found none more than 0.03 eV lower.", "Last, this hybrid relaxed the defect straight from each supplied structure. At +3 and +2 that gave the state that counts, whose gain on relaxing is from there.", "With r²SCAN, VASP also relaxed the states that are stable or nearly so in a larger supercell, of 184 atoms whose images lie 13.0 Å apart, and corrected them likewise. That changed their energies by −0.18 eV at +3, −0.17 eV at +2, −0.13 eV at +1, −0.06 eV at 0 and −0.04 eV at −1. HSE06 wasn't run in that cell, and its energies at those charges are given the same changes. Any other charge takes the change of the nearest one that was repeated.", "As the Fermi level rises through the gap, the defect's charge goes from +3 to +1, then 0, then −1. (+3/+1) lies 0.47 eV above the valence-band top and 2.66 eV below the conduction-band bottom. It takes more than one electron at once (negative U), and there the charge +2 lies 0.26 eV higher. (+1/0) lies 2.81 eV above the valence-band top and 0.33 eV below the conduction-band bottom. (0/−1) lies 2.91 eV above the valence-band top and 0.23 eV below the conduction-band bottom.", "Counting from the valence-band top, the study from r²SCAN's energies, in the same gap, has (+3/+1) at 0.59 eV; (+1/0) at 2.79 eV; (0/−1) at 2.99 eV.", "At a charge of −1, it has 1 C at 1.69 Å and 1 Si at 2.06 Å, and one Si atom has moved 0.9 Å away from it. At a charge of 0, with one unpaired electron, it has 1 C at 1.68 Å and 1 Si at 2.02 Å, and one Si atom has moved 0.9 Å away from it. At a charge of +1, it has 1 C at 1.67 Å, and one Si atom has moved 1.0 Å away from it. At a charge of +3, it has 4 Si at 2.20 to 2.53 Å, and one C atom has moved 2.5 Å away from it, and two C have formed a bond of 1.36 Å.", "The defect's own relaxation in HSE06 gained 0.01 eV at +3, 0.00 eV at +2, 0.01 eV at +1, 0.02 eV at 0 and 0.01 eV at −1.", "At a charge of −1 the defect can capture a hole from the valence-band top, which frees 2.91 eV. The atoms then move, by 0.8 amu^½ Å in mass-weighted distance, and give 0.40 eV to phonons, so the emission peaks at 2.51 eV. Of that relaxation, 0.09 eV is the correction for the cell's size, mostly for the ions' polarisation beyond it. The motion and its forces are only those within the cell. By the forces that set off that motion, the phonons' mean energy is 85 meV, and so the Huang–Rhys factor is 4.7. That makes the band 0.43 eV wide at half its height in the cold, and 0.45 eV at 300 K. The two states' parabolas cross 4.0 eV up, which is the classical barrier to capture without light. Any error in HSE06's gap passes into these energies. Stiff modes rule the phonons' mean energy, so the Huang–Rhys factor is a lower bound. This hybrid's light, as it's calculated here, wasn't checked against measurement.", "The study stops at a charge of +3, though the defect may have more electrons to lose. So a level may be missing where the Fermi level is low.", "The charge 0 is stable by only 0.05 eV, which is within this method's error, so it may not be stable at all. HSE06 often makes so wide a gap too narrow, by a few tenths of an eV or, in the widest, by over 2 eV, so levels may lie further from one edge or both than is given, and one just inside the true gap may be missed."], "on DD-RSH-CAM": ["Our DFT code then relaxed the perfect cell and five of the defect's structures in DD-RSH-CAM, on the same lattice. The perfect cell's atoms hardly moved. The valence-band top and the gap of 3.34 eV are DD-RSH-CAM's by our DFT code for the crystal's own cell, whose atoms were relaxed likewise, but on a k-mesh and with its symmetry kept. That hardly changed the gap. DD-RSH-CAM's share of exact exchange falls from 100% at short range to 15% at long range, which is the inverse of the crystal's electronic permittivity, and is half way between at 0.3 Å.", "At each structure's end our DFT code searched for a lower electronic state, with the net spin free. The atoms were held in that search, so it can miss a state that is lower only once they have moved. For the states that count it found none more than 0.03 eV lower.", "Last, this hybrid relaxed the defect straight from each supplied structure. At +3 and +2 that gave the state that counts, whose gain on relaxing is from there.", "With r²SCAN, VASP also relaxed the states that are stable or nearly so in a larger supercell, of 184 atoms whose images lie 13.0 Å apart, and corrected them likewise. That changed their energies by −0.18 eV at +3, −0.17 eV at +2, −0.13 eV at +1, −0.06 eV at 0 and −0.04 eV at −1. DD-RSH-CAM wasn't run in that cell, and its energies at those charges are given the same changes. Any other charge takes the change of the nearest one that was repeated.", "As the Fermi level rises through the gap, the defect's charge goes from +3 to +1, then 0, then −1. (+3/+1) lies 0.63 eV above the valence-band top and 2.71 eV below the conduction-band bottom. It takes more than one electron at once (negative U), and there the charge +2 lies 0.26 eV higher. (+1/0) lies 2.92 eV above the valence-band top and 0.42 eV below the conduction-band bottom. (0/−1) lies 3.02 eV above the valence-band top and 0.32 eV below the conduction-band bottom.", "Counting from the valence-band top, the study from r²SCAN's energies, in HSE06's gap of 3.1 eV, has (+3/+1) at 0.59 eV; (+1/0) at 2.79 eV; (0/−1) at 2.99 eV. That puts (+3/+1) 2.55 eV, (+1/0) 0.35 eV and (0/−1) 0.15 eV below HSE06's conduction-band bottom.", "At a charge of −1, it has 1 C at 1.69 Å and 1 Si at 2.05 Å, and one Si atom has moved 0.9 Å away from it. At a charge of 0, with one unpaired electron, it has 1 C at 1.68 Å and 1 Si at 2.02 Å, and one Si atom has moved 0.9 Å away from it. At a charge of +1, it has 1 C at 1.67 Å and 1 Si at 2.04 Å, and one Si atom has moved 1.0 Å away from it. At a charge of +3, it has 4 Si at 2.20 to 2.53 Å, and one C atom has moved 2.5 Å away from it, and two C have formed a bond of 1.36 Å.", "The defect's own relaxation in DD-RSH-CAM gained 0.01 eV at +3, 0.00 eV at +2, 0.01 eV at +1, 0.02 eV at 0 and 0.02 eV at −1.", "At a charge of −1 the defect can capture a hole from the valence-band top, which frees 3.02 eV. The atoms then move, by 0.7 amu^½ Å in mass-weighted distance, and give 0.37 eV to phonons, so the emission peaks at 2.65 eV. Of that relaxation, 0.08 eV is the correction for the cell's size, mostly for the ions' polarisation beyond it. The motion and its forces are only those within the cell. By the forces that set off that motion, the phonons' mean energy is 85 meV, and so the Huang–Rhys factor is 4.3. That makes the band 0.42 eV wide at half its height in the cold, and 0.43 eV at 300 K. The two states' parabolas cross 4.8 eV up, which is the classical barrier to capture without light. Any error in DD-RSH-CAM's gap passes into these energies. Stiff modes rule the phonons' mean energy, so the Huang–Rhys factor is a lower bound. This hybrid's light, as it's calculated here, wasn't checked against measurement.", "The study stops at a charge of +3, though the defect may have more electrons to lose. So a level may be missing where the Fermi level is low.", "The charge 0 is stable by only 0.05 eV, which is within this method's error, so it may not be stable at all."]}, "run_times": ["HSE06 single point, with a search for lower states, in our DFT code (96 atoms): 147 s on 8 vCPUs (AMD EPYC).", "HSE06 relaxation, with a search for lower states, in our DFT code (96 atoms): 65 s on 8 vCPUs (AMD EPYC).", "HSE06 band edges of the host in our DFT code, 2 runs (8 atoms): 6 to 9 s each on 16 vCPUs (AMD EPYC).", "HSE06 relaxation of the host's own cell in our DFT code (8 atoms): 11 s on 8 vCPUs (AMD EPYC).", "HSE06 relaxation, with a search for lower states, in our DFT code, 3 runs (97 atoms): 15 to 18 s each on one H200.", "DD-RSH-CAM single point, with a search for lower states, in our DFT code (96 atoms): 237 s on 8 vCPUs (AMD EPYC).", "DD-RSH-CAM relaxation, with a search for lower states, in our DFT code (96 atoms): 75 s on 8 vCPUs (AMD EPYC).", "DD-RSH-CAM band edges of the host in our DFT code, 2 runs (8 atoms): 7 to 9 s each on 16 vCPUs (AMD EPYC).", "DD-RSH-CAM relaxation of the host's own cell in our DFT code (8 atoms): 19 s on 8 vCPUs (AMD EPYC).", "DD-RSH-CAM relaxation, with a search for lower states, in our DFT code, 3 runs (97 atoms): 20 to 23 s each on one H200.", "HSE06 relaxation, with a search for lower states, in our DFT code, 2 runs (97 atoms): 13 to 15 s each on one H100.", "HSE06 single point, with a search for lower states, in our DFT code (97 atoms): 14 s on one H200.", "DD-RSH-CAM relaxation, with a search for lower states, in our DFT code, 2 runs (97 atoms): 19 to 20 s each on one H100.", "DD-RSH-CAM single point, with a search for lower states, in our DFT code (97 atoms): 23 s on one H200.", "HSE06 single point of a reference in our DFT code (2 atoms): 5 s on 8 vCPUs (AMD EPYC).", "r²SCAN single point, with a search for lower states, in our DFT code, 5 runs (96 to 97 atoms): 39 to 112 s each on 8 vCPUs (AMD EPYC, AMD EPYC 9755, Intel Xeon).", "r²SCAN single point of a reference in our DFT code (2 atoms): 3 s on 8 vCPUs (AMD EPYC).", "G₀W₀ of the host in our DFT code (8 atoms): 7 s on 16 vCPUs (AMD EPYC).", "G₀W₀ of a doped supercell in our DFT code (97 atoms): 57 s on 16 vCPUs (AMD EPYC)."]}